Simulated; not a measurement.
{"formula": "Ba5Sr2Ag", "space_group": "Pbam", "property": "relaxed structure and formation energy", "method": {"name": "r²SCAN", "program": "dft", "known_error": "On alloys and other crystals with few anions or none in our tests, it missed measured formation enthalpies by 0.05 eV per atom and volumes by 1.5% on average. Its competing phases and elements may have used any of our builds. Put on one zero, their energies agreed within 0.13 meV per atom in nine of ten, but about one magnetic run in fifty ended in another state."}, "notes": ["A learned potential took the relaxation's first steps, and DFT finished it. No distortion of lower symmetry was looked for, except any that an order of spins or orbitals brings, so the crystal may be unstable against one.", "The hull is built from a list of measured and predicted phases of these elements, in the same method. Most of those were relaxed by a learned potential and then loosely by DFT, which in a few left the potential's cell as it was.", "In our tests the cohesive energies of 22 transition metals missed by 0.4 eV per atom on average, and a compound carries its elements' errors in proportion.", "The states at the Fermi level are averaged over about 0.1 eV.", "A label such as Ba1 counts that element's sites, in the structure's order.", "The formation energy is relative to bcc Ba, fcc Sr (ferromagnetic in r²SCAN, unlike the real metal; the moments lower that metal by about 8 meV per Sr atom) and fcc Ag.", "Our list of phases has no other structure of this formula, so none was compared."], "caution": "Some of these results are doubtful; see the notes after them.", "values": {"formation_energy_eV_per_atom": -0.038, "energy_above_hull_meV_per_atom": 51, "cohesive_energy_eV_per_atom": 2.12, "band_gap_eV": 0.0, "states_at_fermi_level_per_eV_per_atom": 0.86, "unenhanced_sommerfeld_coefficient_mJ_per_K2_per_mol_of_atoms": 2.04, "density_g_per_cm3": 3.6, "volume_Å3_per_atom": 55.89, "magnetic_order": "antiferromagnetic", "kind_of_order_is_decided_in_this_method": true, "net_moment_μB_per_formula_unit": 0.0, "dimensions_of_bonding": 3, "is_polar": false, "nearest_neighbours_Å": {"Ba–Ag": 3.53, "Sr–Ag": 3.53, "Ba–Ba": 4.28}, "neighbours": {"Ba1": "8 Ba (2 at 4.28, 2 at 4.37 and 4 at 4.45 Å) and 4 Sr at 4.48 Å [cuboctahedron]", "Ba2": "7 Ba at 4.28 to 4.65 Å and 4 Sr (2 at 4.48 and 2 at 4.62 Å)", "Ba3": "2 Ag at 3.53 Å (75° apart), 2 Sr at 3.94 and 4.02 Å and 8 Ba at 4.28 to 4.65 Å [distorted anticuboctahedron]", "Sr": "2 Ag at 3.53 Å (74° apart), 8 Ba at 3.94 to 4.62 Å and 2 Sr at 4.28 Å [distorted anticuboctahedron]", "Ag": "4 Ba at 3.53 Å and 4 Sr at 3.53 Å"}, "lowest_mixture_of_other_formulas": [{"formula": "Ba13Sr2", "space_group": "P-1", "share_of_atoms": 0.721, "formation_energy_eV_per_atom": -0.022, "structure_is_from": "Alexandria"}, {"formula": "Sr3Ag2", "space_group": "R-3", "share_of_atoms": 0.144, "formation_energy_eV_per_atom": -0.236, "structure_is_from": "the Materials Project"}, {"formula": "SrAg", "space_group": "Pnma", "share_of_atoms": 0.135, "formation_energy_eV_per_atom": -0.289, "structure_is_from": "the Materials Project"}], "energy_above_that_mixture_meV_per_atom": 51}, "structure": {"cell": {"a": 10.666, "b": 19.604, "c": 4.277}, "sites": [["Ba", "2a", 0, 0, 0], ["Ba", "4g", 0.0023, 0.2231, 0], ["Ba", "4h", 0.1859, 0.3984, 0.5], ["Sr", "4h", 0.183, 0.6033, 0.5], ["Ag", "2c", 0, 0.5, 0]], "relaxed_in": "r²SCAN", "before_relaxation": {"source": "a calculated one from the Alexandria database", "space_group": "Pbam", "cell": {"a": 10.435, "b": 19.36, "c": 4.278}, "sites": [["Ba", "2a", 0, 0, 0], ["Ba", "4g", 0.0038, 0.2242, 0], ["Ba", "4h", 0.1905, 0.3951, 0.5], ["Sr", "4h", 0.187, 0.6044, 0.5], ["Ag", "2c", 0, 0.5, 0]]}}, "notes_on_the_results": {"notes": ["Only some starts reach its moments, and DFT often gives such a metal moments that the real one lacks, so this one's may not be real.", "In its magnetic order, a distortion shifts atoms by up to 0.09 Å, which is averaged out in the structure that is given."]}, "run_times": {"relaxation_and_ground_state": ["The learned potential PET-MAD, first guess at the structure, which DFT may not use (16 atoms): 11 s on 4 vCPUs (AMD EPYC).", "r²SCAN single point, 2 runs (16 atoms): 38 s (42 k-points, light settings) and 95 s (12 k-points, spin-polarised) on 4 vCPUs (Intel Xeon).", "r²SCAN single point, 13 runs (spin-polarised, light settings): from 25 s (16 atoms, 48 k-points) to 9.2 min (32 atoms, 20 k-points) on 16 vCPUs, summing to 32 min.", "r²SCAN relaxation, 9 runs: from 20 s (16 atoms, 108 k-points, 2 steps) to 22 min (32 atoms, 24 k-points, spin-polarised, 7 steps) on 16 vCPUs, summing to 59 min.", "r²SCAN relaxation, 4 runs (32 atoms, spin-polarised): from 94 min (24 k-points, 3 steps) to 4.0 h (24 k-points, 11 steps) on 32 vCPUs (Intel Xeon), summing to 11 h.", "r²SCAN single point with band energies (32 atoms, 72 k-points, bands at 66 k-points, spin-polarised): 21 min on 16 vCPUs (Intel Xeon).", "Together these used 375 vCPU-hours."]}}